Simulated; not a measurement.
{"property": "core-level binding energies and their shifts (XPS)", "molecule": "XeF2", "molecule_name": "xenon difluoride", "structure_from": "One conformer of a single free molecule, which r²SCAN+rVV10 in our DFT code relaxed from the learned potential OrbMol's. Some such vapours are largely dimers, and some of these compounds may never have been made.", "series": ["Core levels of fluorinating gases, as free molecules, changing the gas"], "definition": "A binding energy is the energy that takes one electron out of that atom's core shell, with the other electrons relaxed and the nuclei held, as in the main line of an X-ray photoelectron spectrum (XPS). It counts from the vacuum level. A shift is this line less the other, so that a positive one is a higher binding energy. Its initial-state part is the change in the depth of the shell's Kohn–Sham level without a hole, and its final-state part is the rest, which is negative where the hole is better screened. Satellites, multiplets and vibrations are left out.", "method": "Plane-wave PAW DFT in VASP 6.6.1, in r²SCAN, HSE06, RPBE and PBEsol, all on that one structure, with a cutoff of 450 eV, real-space projectors, Gaussian smearing of 0.05 eV and a cube 14 Å wide, with the Coulomb kernel cut off. The PAW files are Xe_GW and F. Each energy is the difference of two self-consistent total energies, with and without the hole (ΔSCF). The hole is spherical and has no spin, and the rest of the core is frozen. The runs have no spin. The electron leaves the molecule. With a hole the bands' fillings are held, with few or no empty bands, so VASP's warnings of too few bands and of their order are expected. The energy is minimised until a step gains under 3 meV, or for at most 40 steps (twice, if those still gain over 30), in PBEsol from the ground state's orbitals, and then in each other functional from the last one's. That aims at the state which grows out of the ground state, though where the hole pulls an empty level down, electrons can drift into it. Charges are Bader's, from critic2, and count the hole's own. They're only a rough guide to a shift, since a hole makes its atom's basin swell, and the border between two atoms of one element moves easily.", "scale": "The calculation gives only differences, so each functional is made to match one measured line of each element, which no shift depends on: Xe 3d5/2 at 676.7 eV in Xe gas (as given by Schippers et al., 2014); F 1s at 694.31 eV in HF gas (as given by Beach, 1985).", "known_errors": "Our lab check was on free molecules. r²SCAN missed 90 measured shifts between two gases or two atoms of one by 0.14 eV on average, or 7% of their mean size (HSE06 by 0.16 eV, RPBE by 0.21 eV and PBEsol by 0.17 eV), and by 0.8 at most, and had the right sign in 86 of the 86 of 0.2 eV or more. That met our own marks. It didn't cover all of this molecule's elements. On the molecules by which we chose the PAW files, r²SCAN's shifts differed on average from those of all-electron PySCF, whose whole core relaxes, by 0.04 eV for Xe (1%; 2 molecules; 0.05 eV in the final-state part alone) and 0.03 eV for F (3%; 8 molecules; 0.01 eV in the final-state part alone). A line also depends on its structure: bonds 0.02 Å shorter moved one molecule's Hf 4f by 0.22 eV.", "second_code": "PySCF repeated the shifts on the same structures, also with a spherical hole that has no spin, but always in the line's own shell, and with the whole core relaxed. Its r²SCAN has all electrons, scalar relativity (X2C), and Dyall's triple-zeta basis, with its core functions on the hole's atom. That missed 84 of our check's measured shifts by 0.14 eV on average, or 7%, where VASP's r²SCAN missed them by 0.13.", "lines": [{"line": "Xe 3d5/2", "atom": "Xe1", "which_is": "Xe bonded to 2 F", "atoms_like_it_with_itself": 1, "bond_lengths_ang": {"F": [1.99, 1.99]}, "binding_energy_eV": {"r²SCAN": 679.62, "HSE06": 679.83, "RPBE": 679.47, "PBEsol": 679.48}, "in_r²SCAN": {"bader_charge_without_and_with_the_hole_e": [1.2, 1.7]}}, {"line": "F 1s", "atom": "F2", "which_is": "F bonded to Xe", "atoms_like_it_with_itself": 2, "bond_lengths_ang": {"Xe": [1.99]}, "binding_energy_eV": {"r²SCAN": 691.34, "HSE06": 691.22, "RPBE": 691.28, "PBEsol": 691.46}, "shifts": [{"from": "free HF's F bonded to H", "eV": {"r²SCAN": -2.97, "HSE06": -3.09, "RPBE": -3.03, "PBEsol": -2.85}, "initial-state_part_in_r²SCAN_eV": -0.23, "final-state_part_in_r²SCAN_eV": -2.74}], "that_shift_in_PySCF": {"eV": {"r²SCAN": -2.96}}, "in_r²SCAN": {"bader_charge_without_and_with_the_hole_e": [-0.6, 0.05]}}], "agreement_of_the_functionals": {"shifts_whose_sign_they_agree_on": 1, "shifts_whose_sign_they_disagree_on": 0, "their_mean_span": "0.24 eV, or 8% of the shifts' mean size"}, "structure": {"about": "In Å. The atoms with lines are numbered.", "atoms": ["Xe1 0.00 0.00 0.00", "F2 1.19 -1.55 -0.41", "F -1.19 1.55 0.41"]}, "run_times": ["a molecule's ground state and core hole in PySCF, in r²SCAN, 2 runs (3 atoms): 22 to 33 s each on 16 vCPUs (AMD EPYC)."]}